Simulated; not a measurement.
{"material": "amorphous Ta₅₁Ti₄₉ oxide", "family": "amorphous high-κ oxides", "design": {"base": "Ta", "second": "Ti", "second_percent": 49, "third": null, "third_percent": 0, "fourth": null, "fourth_percent": 0, "nitrogen": 0}, "nominal_atomic_percent": {"O": 69.28, "Ta": 15.67, "Ti": 15.05}, "method": "One cell of this glass, which learned potentials quenched from the melt and DFT then relaxed. One cell's values scatter about the glass's. Springs kept the hot anions from pairing. So fast a quench leaves more disorder than a real glass has, and the composition may really crystallise or unmix. VASP then calculated the cells in r²SCAN+rVV10 at one k-point, without spin. A cell counts as relaxed if no force is over 0.15 eV/Å. A learned potential proposes how the ions follow a strain or a field, and directions in which it slides are pinned. That can leave one cell's modulus a fifth too high. The moduli are Voigt's averages, an upper bound. Neighbours are counted within 1.32 times the cation's usual distance to its three nearest anions, and their means are over the cations. The mean bond length averages each kind of bond's median. The formation energy is from the elements' crystals and molecules, whose runs had their own cutoff and k-meshes, with no correction. The electrons' responses are plain r²SCAN's. The spectrum is of independent electrons on a finer mesh, with the empty bands raised by HSE06's shift. Tauc's line is fitted where α is 30,000 to 200,000 per cm, and no gap is given where it ends well below the cells' lowest transitions. The index is at 633 nm, from ε∞ in a finite field, with that spectrum's dispersion.", "check_against_measurements": {"summary": "Against measurements on dense films and bulk glasses of oxides and oxynitrides, this method's mean error, and its root-mean-square error in a change, were: density 1% low and 5% (45 cases); Young's modulus 18% low and 21% (29 cases); index 1% high and 3% (34 cases); dielectric constant κ 3% low and 37% (76 cases); Tauc gap 13% low and 23% (31 cases, and 1 with no value). Over amorphous materials of all sorts, they were 1% high and 2% for 50 bond lengths, and 1% high and 13% for 53 coordination numbers. No formation energy or thermal conductivity was compared.", "properties": {"density": {"bar": "met", "least_change_taken_as_resolved": "12%"}, "Young's modulus": {"bar": "missed, with an error in a change of 21% (23% among films), against a bar of 11% and 64% for predicting no change", "least_change_taken_as_resolved": "26%"}, "refractive index": {"bar": "missed, with an error in a change of 4.1% among films, against a bar of 3.5% and 19% for predicting no change", "least_change_taken_as_resolved": "7%"}, "dielectric constant κ": {"bar": "missed, with an error in a change of 37% (45% among films), against a bar of 15% and 90% for predicting no change", "least_change_taken_as_resolved": "57%"}, "Tauc gap": {"bar": "missed, with an error in a change of 23%, against a bar of 9% and 39% for predicting no change", "least_change_taken_as_resolved": "26%"}, "mean bond length": {"bar": "missed, with an error in a change of 2.7% among films, against a bar of 2% and 22% for predicting no change", "least_change_taken_as_resolved": "4%"}, "mean coordination number": {"bar": "missed, with an error in a change of 13% (15% among films), against a bar of 10% and 69% for predicting no change", "least_change_taken_as_resolved": "17%"}}}, "atoms_in_the_cell": {"O": 70, "Ta": 16, "Ti": 15}, "density_g_per_cm3": 5.991, "youngs_modulus_gpa": 93.286, "mean_coordination": 5.452, "mean_bond_length_angstrom": 1.929, "formation_energy_ev_per_atom": -3.127, "static_dielectric_constant": 20.847, "refractive_index": 2.218, "tauc_gap_ev": 4.327, "bulk_modulus_gpa": 68.014, "shear_modulus_gpa": 36.686, "electronic_dielectric_constant": 4.681, "hse06_gap_between_levels_at_gamma_ev": 4.458, "failures": [], "structure_from_the_learned_potential": {"cubic_cell_side_angstrom": 10.944, "positions_angstrom": {"O": [[9.919, 5.894, 9.754], [1.944, 3.357, 0.789], [8.639, 2.443, 2.82], [6.76, 3.095, 5.143], [10.575, 9.142, 8.724], [10.011, 3.065, 9.596], [3.523, 6.139, 9.703], [2.246, 7.518, 7.728], [10.704, 6.562, 7.493], [0.728, 4.477, 6.732], [1.077, 4.27, 9.225], [8.118, 7.897, 7.885], [2.786, 2.202, 9.735], [10.031, 10.162, 3.812], [2.112, 7.872, 0.078], [6.704, 4.39, 2.718], [0.948, 0.905, 8.913], [9.342, 3.813, 7.052], [3.053, 0.758, 2.453], [5.469, 3.79, 7.367], [8.187, 6.308, 3.205], [0.313, 9.71, 0.522], [9.861, 1.717, 5.561], [4.157, 9.357, 0.898], [4.684, 0.809, 8.529], [6.533, 10.684, 1.13], [1.809, 10.851, 5.046], [2.664, 10.308, 7.425], [1.138, 9.511, 2.866], [9.009, 10.925, 1.549], [7.549, 2.191, 0.346], [6.755, 8.449, 5.007], [4.579, 1.367, 0.502], [3.119, 5.079, 7.191], [6.136, 7.804, 10.352], [7.628, 5.818, 0.661], [10.787, 7.116, 1.611], [5.504, 0.648, 5.968], [9.112, 0.538, 9.579], [7.325, 5.501, 6.132], [0.167, 1.225, 0.396], [9.752, 4.474, 4.351], [3.752, 7.838, 5.548], [4.992, 10.099, 3.572], [0.502, 1.351, 2.95], [6.81, 8.2, 1.823], [1.339, 3.005, 4.78], [2.145, 5.56, 4.951], [5.461, 9.321, 7.056], [10.35, 9.838, 6.233], [9.801, 4.7, 1.396], [5.614, 6.526, 8.021], [6.853, 9.96, 9.311], [4.35, 3.7, 2.101], [4.827, 3.981, 10.062], [5.539, 6.607, 3.713], [7.75, 10.484, 6.491], [2.807, 2.372, 6.932], [7.337, 1.784, 7.924], [4.679, 6.456, 1.09], [9.306, 7.576, 5.516], [7.605, 0.117, 3.985], [4.238, 8.65, 9.048], [8.795, 8.287, 0.031], [1.008, 7.836, 5.404], [4.358, 4.677, 4.731], [7.621, 4.055, 8.894], [5.885, 1.604, 2.802], [3.747, 2.361, 4.496], [2.65, 7.253, 2.8]], "Ta": [[4.521, 5.073, 8.452], [8.703, 4.296, 2.8], [10.723, 10.647, 9.825], [2.089, 1.361, 3.939], [5.44, 3.187, 3.772], [9.401, 6.477, 0.43], [9.067, 0.072, 5.283], [6.316, 6.417, 1.948], [7.723, 6.899, 4.958], [3.925, 7.676, 10.688], [0.981, 2.622, 10.281], [8.204, 2.421, 9.556], [3.66, 6.581, 4.23], [6.35, 8.316, 8.441], [3.86, 3.053, 0.424], [4.687, 10.853, 1.84]], "Ti": [[0.63, 9.439, 4.749], [7.196, 3.789, 6.902], [2.863, 3.801, 5.683], [6.193, 10.232, 4.932], [1.454, 6.395, 6.584], [3.49, 8.778, 7.299], [9.824, 8.189, 7.297], [10.517, 3.471, 5.632], [6.166, 0.345, 7.62], [2.93, 1.099, 8.141], [1.321, 8.093, 1.687], [10.501, 4.711, 8.37], [10.772, 10.87, 1.989], [7.202, 9.137, 0.232], [7.652, 1.136, 1.931]]}}, "structure_relaxed_by_dft": {"cubic_cell_side_angstrom": 10.947, "positions_angstrom": {"O": [[9.914, 5.892, 9.751], [1.944, 3.347, 0.793], [8.642, 2.43, 2.835], [6.768, 3.076, 5.148], [10.581, 9.154, 8.7], [10.013, 3.084, 9.601], [3.527, 6.148, 9.69], [2.242, 7.548, 7.761], [10.739, 6.554, 7.501], [0.752, 4.47, 6.731], [1.106, 4.262, 9.23], [8.139, 7.901, 7.87], [2.796, 2.176, 9.763], [10.027, 10.181, 3.817], [2.118, 7.879, 0.086], [6.718, 4.392, 2.742], [0.933, 0.913, 8.921], [9.355, 3.827, 7.075], [3.034, 0.752, 2.445], [5.462, 3.791, 7.348], [8.21, 6.312, 3.173], [0.309, 9.709, 0.516], [9.868, 1.719, 5.562], [4.15, 9.374, 0.885], [4.695, 0.83, 8.545], [6.538, 10.674, 1.148], [1.79, 10.867, 5.046], [2.65, 10.328, 7.435], [1.116, 9.503, 2.862], [9.004, 10.927, 1.543], [7.554, 2.187, 0.35], [6.798, 8.458, 5.011], [4.613, 1.373, 0.51], [3.133, 5.109, 7.185], [6.124, 7.825, 10.339], [7.611, 5.804, 0.63], [10.777, 7.11, 1.621], [5.496, 0.646, 5.98], [9.094, 0.555, 9.567], [7.342, 5.497, 6.126], [0.149, 1.213, 0.393], [9.754, 4.487, 4.378], [3.757, 7.817, 5.566], [4.979, 10.083, 3.581], [0.483, 1.36, 2.942], [6.824, 8.185, 1.82], [1.337, 3.013, 4.792], [2.141, 5.567, 4.951], [5.464, 9.321, 7.025], [10.331, 9.826, 6.219], [9.793, 4.691, 1.389], [5.632, 6.526, 8.03], [6.844, 9.972, 9.295], [4.377, 3.703, 2.101], [4.836, 3.981, 10.064], [5.567, 6.608, 3.727], [7.748, 10.491, 6.512], [2.82, 2.395, 6.961], [7.349, 1.801, 7.903], [4.672, 6.474, 1.094], [9.335, 7.555, 5.491], [7.587, 0.105, 3.992], [4.257, 8.664, 9.027], [8.793, 8.292, 0.019], [1.024, 7.857, 5.442], [4.359, 4.679, 4.732], [7.585, 4.061, 8.895], [5.874, 1.589, 2.809], [3.74, 2.362, 4.498], [2.641, 7.254, 2.81]], "Ta": [[4.538, 5.072, 8.459], [8.714, 4.29, 2.817], [10.705, 10.649, 9.824], [2.069, 1.378, 3.937], [5.437, 3.182, 3.785], [9.392, 6.476, 0.428], [9.054, 0.079, 5.28], [6.318, 6.395, 1.947], [7.738, 6.888, 4.937], [3.938, 7.689, 10.68], [0.975, 2.611, 10.286], [8.208, 2.429, 9.56], [3.669, 6.572, 4.229], [6.36, 8.326, 8.418], [3.863, 3.053, 0.428], [4.682, 10.867, 1.854]], "Ti": [[0.626, 9.444, 4.751], [7.2, 3.797, 6.914], [2.86, 3.811, 5.701], [6.173, 10.219, 4.948], [1.49, 6.403, 6.597], [3.481, 8.791, 7.303], [9.844, 8.181, 7.275], [10.519, 3.472, 5.649], [6.178, 0.359, 7.633], [2.941, 1.1, 8.156], [1.32, 8.079, 1.693], [10.538, 4.721, 8.378], [10.77, 10.865, 1.982], [7.198, 9.14, 0.242], [7.648, 1.136, 1.936]]}}, "run_times": ["melt and quench on the learned potential PET-MAD-S 1.6 (with VASP's single points, to correct its pressure), 6 runs (101 to 104 atoms): 4,093 to 9,217 s each on 4 vCPUs (AMD EPYC, Intel Xeon).", "r²SCAN+rVV10 relaxation in VASP, 6 runs (101 to 104 atoms): 689 to 3,363 s each on 16 vCPUs (AMD EPYC, Intel Xeon).", "r²SCAN response to a field in VASP, 4 runs (101 to 104 atoms): 1,064 to 3,277 s each on 16 vCPUs (AMD EPYC).", "r²SCAN+rVV10 force constants in VASP, 4 runs (101 to 104 atoms): 626 to 961 s each on 16 vCPUs (AMD EPYC, Intel Xeon).", "r²SCAN+rVV10 elastic constants in VASP, 6 runs (101 to 104 atoms): 950 to 1,346 s each on 16 vCPUs (AMD EPYC, Intel Xeon).", "HSE06 levels in VASP, 4 runs (101 to 104 atoms): 189 to 251 s each on 16 vCPUs (AMD EPYC, Intel Xeon).", "r²SCAN optical spectrum in VASP, 4 runs (101 to 104 atoms): 544 to 967 s each on 16 vCPUs (AMD EPYC, Intel Xeon)."]}